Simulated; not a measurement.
{"formula": "Ca3Mg2Cu4", "space_group": "C2/m", "property": "relaxed structure and formation energy", "method": {"name": "r²SCAN", "program": "dft", "known_error": "On alloys and other crystals with few anions or none in our tests, it missed measured formation enthalpies by 0.05 eV per atom and volumes by 1.5% on average. Its competing phases and elements may have used any of our builds. Put on one zero, their energies agreed within 0.13 meV per atom in nine of ten, but about one magnetic run in fifty ended in another state."}, "notes": ["A learned potential took the relaxation's first steps, and DFT finished it. No distortion of lower symmetry was looked for, except any that an order of spins or orbitals brings, so the crystal may be unstable against one.", "The hull is built from a list of measured and predicted phases of these elements, in the same method. Most of those were relaxed by a learned potential and then loosely by DFT, which in a few left the potential's cell as it was.", "In our tests the cohesive energies of 22 transition metals missed by 0.4 eV per atom on average, and a compound carries its elements' errors in proportion.", "The states at the Fermi level are averaged over about 0.1 eV.", "A label such as Ca1 counts that element's sites, in the structure's order.", "The formation energy is relative to fcc Ca, hcp Mg and fcc Cu.", "Our list of phases has no other structure of this formula, so none was compared."], "values": {"formation_energy_eV_per_atom": -0.079, "energy_above_hull_meV_per_atom": 39, "cohesive_energy_eV_per_atom": 2.88, "band_gap_eV": 0.0, "states_at_fermi_level_per_eV_per_atom": 0.51, "unenhanced_sommerfeld_coefficient_mJ_per_K2_per_mol_of_atoms": 1.19, "density_g_per_cm3": 3.56, "volume_Å3_per_atom": 21.95, "magnetic_order": "none", "dimensions_of_bonding": 3, "is_polar": false, "nearest_neighbours_Å": {"Cu–Cu": 2.49, "Mg–Cu": 2.59, "Ca–Cu": 2.96}, "neighbours": {"Ca1": "8 Cu (2 at 2.96, 4 at 3.29 and 2 at 3.54 Å) and 6 Mg (4 at 3.59 and 2 at 3.71 Å)", "Ca2": "6 Cu at 3.05 to 3.12 Å, 4 Mg (1 at 3.34, 2 at 3.40 and 1 at 3.46 Å) and 3 Ca (1 at 3.64 and 2 at 3.78 Å)", "Mg": "5 Cu (1 at 2.59, 2 at 2.62 and 2 at 2.69 Å) and 7 Ca at 3.34 to 3.71 Å [distorted icosahedron]", "Cu1": "2 Cu at 2.49 and 3.13 Å, 2 Mg at 2.69 Å and 6 Ca (5 at 3.05 to 3.12 and 1 at 3.54 Å)", "Cu2": "3 Cu (2 at 2.54 and 1 at 3.13 Å), 3 Mg (1 at 2.59 and 2 at 2.62 Å) and 4 Ca (1 at 2.96, 1 at 3.06 and 2 at 3.29 Å)"}, "lowest_mixture_of_other_formulas": [{"formula": "CaCu", "space_group": "P2_1/m", "share_of_atoms": 0.444, "formation_energy_eV_per_atom": -0.108, "structure_is_from": "the Materials Project"}, {"formula": "CaMg2Cu9", "space_group": "P6_3/mmc", "share_of_atoms": 0.296, "formation_energy_eV_per_atom": -0.123, "structure_is_from": "OQMD"}, {"formula": "CaMg2", "space_group": "P6_3/mmc", "share_of_atoms": 0.259, "formation_energy_eV_per_atom": -0.131, "structure_is_from": "the Materials Project"}], "energy_above_that_mixture_meV_per_atom": 39}, "structure": {"cell": {"a": 10.59, "b": 4.287, "c": 8.778, "beta": 97.54}, "sites": [["Ca", "2a", 0, 0, 0], ["Ca", "4i", 0.3723, 0, 0.6199], ["Mg", "4i", 0.3233, 0, 0.2223], ["Cu", "4i", 0.0776, 0, 0.6196], ["Cu", "4i", 0.2646, 0, 0.9268]], "relaxed_in": "r²SCAN", "before_relaxation": {"source": "a calculated one from the Alexandria database", "space_group": "C2/m", "cell": {"a": 10.555, "b": 4.398, "c": 8.713, "beta": 97.61}, "sites": [["Ca", "2a", 0, 0, 0], ["Ca", "4i", 0.3723, 0, 0.6191], ["Mg", "4i", 0.3222, 0, 0.2222], ["Cu", "4i", 0.0785, 0, 0.6245], ["Cu", "4i", 0.2641, 0, 0.9233]]}}, "notes_on_the_results": {"notes": ["The relaxed crystal is itself among the listed phases, one from Alexandria.", "No lower state came from starting with parallel spins."]}, "run_times": {"relaxation_and_ground_state": ["The learned potential PET-MAD, first guess at the structure, which DFT may not use (9 atoms): 12 s on 4 vCPUs (AMD EPYC).", "r²SCAN single point, 2 runs (9 atoms): 13 s (200 k-points, light settings) and 22 s (60 k-points, spin-polarised) on 4 vCPUs (AMD EPYC).", "r²SCAN single point, 3 runs (9 atoms): from 8 s (200 k-points, spin-polarised, light settings) to 12 s (480 k-points) on 16 vCPUs (AMD EPYC), summing to 32 s.", "r²SCAN relaxation, 2 runs (9 atoms): 16 s (200 k-points, 7 steps) and 25 s (480 k-points, 5 steps) on 16 vCPUs (AMD EPYC).", "r²SCAN single point with band energies (9 atoms, 240 k-points, bands at 324 k-points): 16 s on 16 vCPUs (AMD EPYC).", "Together these used 27 vCPU-minutes."]}}